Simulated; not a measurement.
{"formula": "Na6MgBr8", "space_group": "Fm-3m", "property": "spin–orbit splittings at the band edges", "method": {"name": "r²SCAN with spin–orbit coupling", "program": "dft", "known_error": "In our tests on 11 semiconductors with no atom heavier than tellurium, r²SCAN's split-off energies were typically 5% under the measured ones (in Carrier and Wei, arXiv:cond-mat/0403409), while its gaps are usually too narrow, and its spin splittings have had only one test against measurement (Sakano et al., arXiv:1205.3005)."}, "notes": ["The bands, and so the gap, were made self-consistent with spin–orbit coupling, with no atom moved.", "The crystal has an inversion, which with time reversal keeps every level twofold, so no band's spins are split.", "The remaining notes are on the crystal's structure and ground state.", "The gap of a halide in r²SCAN+rVV10 is typically 25 to 35% too narrow, by our tests."], "values": {"r²SCAN_gap_without_the_coupling_eV": 5.12, "r²SCAN_gap_with_the_coupling_eV": 4.95, "valence_top_at": "Γ", "conduction_bottom_at": "Γ", "valence_spin_splitting_meV": 0, "valence_spin_splitting_coefficient_α_eV_Å": 0, "conduction_spin_splitting_meV": 0, "conduction_spin_splitting_coefficient_α_eV_Å": 0}, "structure": {"cell": {"a": 11.712}, "sites": [["Na", "24d", 0, 0.25, 0.25], ["Mg", "4a", 0, 0, 0], ["Br", "8c", 0.25, 0.25, 0.25], ["Br", "24e", 0.2311, 0, 0]], "relaxed_in": "r²SCAN+rVV10", "starting_structure": "a calculated one, made by putting other elements into a structure from the Materials Project or the Crystallography Open Database and relaxing it with the learned potential PET-OMat"}, "ground_state": {"method": "r²SCAN+rVV10", "program": "dft", "energy_above_hull_meV_per_atom": 4, "magnetic_order": "none"}, "notes_on_the_results": {"notes": ["Without the coupling, the valence edge at Γ is a threefold level. With it, the second pair of levels there lies under 1 meV lower than the first, and the third 268 meV lower. The closest fit to one threefold level has a split-off energy of 268 meV. That doesn't count as a value, since without the coupling another level lies only 240 meV beyond it, and may be among those pairs.", "Without the coupling, the conduction edge isn't a threefold level that lies clear of the other bands, so it gets no split-off energy."]}, "run_times": {"this_property": ["r²SCAN single point, 2 runs (15 atoms): 7 s (3×3×3 k-mesh) and 9 s (5×5×5 k-mesh) on 4 vCPUs (Intel Xeon).", "r²SCAN single point with band energies, 2 runs (15 atoms, 3×3×3 k-mesh): 5 s (bands at 2 k-points) and 9 s (bands at 22 k-points) on 4 vCPUs (Intel Xeon).", "r²SCAN+SOC single point with band energies (15 atoms, 3×3×3 k-mesh, with a search for the band edges over many further k-points): 5 s on 16 vCPUs (AMD EPYC).", "Together these used 3.3 vCPU-minutes."]}}